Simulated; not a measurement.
{"formula": "CaIr2Ge2", "space_group": "I4/mmm", "property": "Bader charges", "method": {"name": "r²SCAN, with Bader's analysis of the density", "program": "our DFT code", "known_error": "In our tests on over 100 crystals, our DFT code's and VASP's mean charges of an element differed by 0.01 e in the median, and by about 0.3 e at most, in perchlorates, where our DFT code's match a calculation with all the electrons."}, "notes": ["A Bader charge is not an oxidation state: in a salt it's usually smaller, and in an alloy it also counts how the atoms share the space.", "Our own script averages the atoms' charges, and gives any maximum of the density on a bond between two like atoms of a non-metal or metalloid to those atoms.", "Electrons between the atoms, as in an electride, count as an atom's unless the density has a maximum there.", "The values leave out spin–orbit coupling."], "structure": {"cell": {"a": 4.16, "c": 10.357}, "sites": [["Ca", "2a", 0, 0, 0], ["Ir", "4d", 0, 0.5, 0.25], ["Ge", "4e", 0, 0, 0.375]], "relaxed_in": "r²SCAN", "starting_structure": "a calculated one from the Materials Project"}, "values": {"mean_charges_e": {"Ca": 1.44, "Ir": -0.86, "Ge": 0.14}, "mean_basin_volumes_Å3": {"Ca": 13.2, "Ir": 21.6, "Ge": 16.6}}, "ground_state": {"method": "r²SCAN", "program": "our DFT code", "energy_above_hull_meV_per_atom": 0, "magnetic_order": "none"}, "run_times": {"this_property": ["Our DFT code, r²SCAN single point with Bader charges (5 atoms, 972 k-points): 10 s on 4 vCPUs (AMD EPYC)."]}}